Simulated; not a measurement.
{"formula": "Au2Ga2Sn", "space_group": "P6_3/mmc", "property": "Bader charges", "method": {"name": "r²SCAN, with Bader's analysis of the density", "program": "our DFT code", "known_error": "In our tests on over 100 crystals, our DFT code's and VASP's mean charges of an element differed by 0.01 e in the median, and by about 0.3 e at most, in perchlorates, where our DFT code's match a calculation with all the electrons."}, "notes": ["A Bader charge is not an oxidation state: in a salt it's usually smaller, and in an alloy it also counts how the atoms share the space.", "Our own script averages the atoms' charges, and gives any maximum of the density on a bond between two like atoms of a non-metal or metalloid to those atoms.", "Electrons between the atoms, as in an electride, count as an atom's unless the density has a maximum there.", "The values leave out spin–orbit coupling."], "values": {"mean_charges_e": {"Au": -0.96, "Ga": 0.6, "Sn": 0.71}, "mean_basin_volumes_Å3": {"Au": 24.3, "Ga": 16.2, "Sn": 20.8}}, "structure": {"cell": {"a": 4.28, "c": 12.853}, "sites": [["Au", "4f", "1/3", "2/3", 0.1368], ["Ga", "4f", "1/3", "2/3", 0.5652], ["Sn", "2b", 0, 0, 0.25]], "relaxed_in": "r²SCAN", "starting_structure": "a calculated one, made by putting other elements into a structure from the Materials Project or the Crystallography Open Database and relaxing it with the learned potential PET-OMat"}, "ground_state": {"method": "r²SCAN", "program": "our DFT code", "energy_above_hull_meV_per_atom": 0, "magnetic_order": "none"}, "run_times": {"this_property": ["Our DFT code, r²SCAN single point with Bader charges (10 atoms, 576 k-points): 23 s on 4 vCPUs (AMD EPYC)."]}}